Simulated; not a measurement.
{"formula": "HfTaNb4", "space_group": "C2/m", "property": "optical response and colour of a metal", "method": {"name": "r²SCAN", "program": "dft", "known_error": "In our tests on 21 metals, its reflectance near 633 nm missed the measured one by 4 percentage points in the median, but by 19 to 28 in copper, TiN and AuAl₂, and in an earlier test by 38 in VN."}, "notes": ["The spectrum is that of independent particles, without local fields or spin–orbit coupling. The free electrons' damping isn't calculated, but taken as 0.1 eV. The transitions between bands are smeared by 0.1 eV, and their lifetimes, which would smooth peaks and dips, are left out.", "A reflectance is a flat surface's at normal incidence, and the colour is that of its mirror reflection in daylight. They and ε are means over polarisations. The film is free-standing and has that mean ε, and the sunlight is AM1.5G. The sphere is far smaller than the wavelength, and a value for a range is a mean over photon energy.", "The lowest plasmon is taken as the first energy at which ε₁ rises through zero with an ε₂ under 2, or under 5 if that zero is sharp. The strongest peak of energy loss can lie far higher. Over 8 eV ε₁ often grazes zero, so the plasmon can be many eV wide, and another zero could have counted. Its energy hasn't been tested against measurement."], "structure": {"cell": {"a": 10.554, "b": 3.334, "c": 6.716, "beta": 108.86}, "sites": [["Hf", "2a", 0, 0, 0], ["Ta", "2c", 0, 0, 0.5], ["Nb", "4i", 0.3261, 0, 0.1704], ["Nb", "4i", 0.3273, 0, 0.6553]], "relaxed_in": "r²SCAN", "starting_structure": "a calculated one from the Alexandria database"}, "values": {"unscreened_plasma_energy_of_free_electrons_eV": 6.25, "least_unscreened_plasma_energy_over_polarisations_eV": 5.1, "polarisation_of_plasmon_and_onset": "in the direction in which the crystal conducts best", "lowest_plasmon_eV": 13.11, "interband_onset_eV": null, "reflectance_percent": {"450 nm": 50, "550 nm": 49, "633 nm": 57, "650 nm": 60}, "permittivity_at_633_nm": {"ε1": -5.8, "ε2": 13}, "interband_ε2": {"0.5 eV": 108, "0.75 eV": 52, "1 eV": 37, "1.25 eV": 22, "1.5 eV": 17, "2 eV": 13, "3 eV": 17, "5 eV": 18}, "plasmonic_quality_−ε1/ε2_at_633_nm": 0.44, "colour_CIELAB": {"L*": 76, "a*": 5, "b*": 0, "C*": 5}, "sunlight_absorbed_by_an_opaque_piece_percent": 32, "daylight_through_a_10_nm_film_percent": 30, "width_of_hyperbolic_range_eV": 0.0, "absorption_of_a_small_sphere_in_water_um2_per_um3": {"400 to 700 nm": 16, "700 to 1350 nm": 3.7}, "mean_interband_ε2_from_800_to_2500_nm": 40}, "ground_state": {"method": "r²SCAN", "program": "dft", "energy_above_hull_meV_per_atom": 42, "magnetic_order": "none"}, "notes_on_the_results": {"notes": ["The free electrons' plasma energy is 6.25 eV (7.1 along b, 6.4 at 3° from c and 5.1 nearly perpendicular to the bc plane). The plasmon is given for light polarised in the direction in which the crystal conducts best. That polarisation's ε₁ first rises through zero at 2.24 eV, but with an ε₂ of 14 that is too damped to count as a plasmon. The lowest zero that is sharp, or has little loss, is the plasmon at 13.11 eV.", "Up to 8 eV, the mean ε₂ of the transitions between bands has local peaks of 18 at 2.9 eV and 19 at 4.8 eV. For light polarised in the direction in which the crystal conducts best, the ε₂ of the transitions between bands is already over 1 at 0.3 eV, the lowest energy that is looked at, so no onset is given. A clear window, in which it stays under 1 just above the plasmon, is looked for only where the plasmon lies under 5 eV.", "At 633 nm, depending on the polarisation, the reflectance runs from 54 to 63%, a contrast of 9 points.", "The absorption of a small sphere of it in water has no strong, clear peak between 0.5 and 5 eV. The sphere's plasmon needs ε₁ near −3.5 and a small ε₂.", "From 3.35 eV to 3.96 eV, ε₁ is negative for one polarisation and positive for another, and that is the widest of several such stretches. But to count as hyperbolic it has to be larger in size than ε₂ in both, and no such range is 0.05 eV wide. Within that stretch it comes nearest at 3.88 eV, where ε is −0.46 + 14i nearly perpendicular to the ac plane and 0.47 + 14i at 33° from c.", "The remaining notes are on the crystal's structure and ground state.", "The crystal's relaxation began in space group P-1 with 6 atoms in the primitive cell, and ended within 0.03 Å of the higher symmetry of space group C2/m."]}, "run_times": {"this_property": ["r²SCAN single point with independent-particle optics (6 atoms, 624 k-points, 113 bands, k·p interpolation between the k-points): 56 s on 16 vCPUs (AMD EPYC)."]}}